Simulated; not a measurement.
{"formula": "RbBiO2", "space_group": "C2/c", "property": "elastic stiffness", "method": {"name": "r²SCAN, from the stresses under strains of about 1% with the atoms relaxed, at 0 K", "program": "dft", "known_error": "In our tests of r²SCAN on semiconductors and insulators without moments, the bulk modulus was typically 6% from the measured one (167 crystals), and the shear modulus 4%, mostly too high (57)."}, "notes": ["The constants are the independent ones, in Voigt's notation, with x along a and y in the plane of a and b.", "The first three moduli are a polycrystal's, as Hill's means of Reuss's and Voigt's bounds, and they give the sound speeds and the Debye temperature. The hydrostatic bulk modulus is a single crystal's, in the limit of zero pressure. The minimum conductivity is Cahill's estimate of what vibrations alone would carry in the same solid fully disordered, at high temperature, and isn't the crystal's.", "An elastically stable crystal can still have unstable vibrations.", "The values leave out spin–orbit coupling."], "caution": "Some of these results are doubtful; see the notes after them.", "values": {"bulk_modulus_GPa": 27.6, "shear_modulus_GPa": 15.6, "young_modulus_GPa": 39.4, "poisson_ratio": 0.26, "elastically_stable": true, "elastic_constants_GPa": {"C11": 52.1, "C12": 15.4, "C13": 29.4, "C22": 24.4, "C23": 19.0, "C33": 89.1, "C44": 13.9, "C55": 32.6, "C66": 10.7, "C15": -3.7, "C25": 2.2, "C35": -7.6, "C46": -4.1}, "density_g_per_cm3": 6.34, "hydrostatic_bulk_modulus_GPa": 22.6, "bulk_modulus_bounds_GPa": [22.6, 32.6], "shear_modulus_bounds_GPa": [13.0, 18.2], "universal_anisotropy_index": 2.4, "bulk_over_shear_modulus": 1.77, "young_moduli_along_x_y_z_GPa": [38.0, 17.9, 65.5], "linear_compressibilities_along_x_y_z_per_TPa": [8.18, 35.2, 0.91], "longitudinal_sound_speed_km_per_s": 2.76, "transverse_sound_speed_km_per_s": 1.57, "mean_sound_speed_km_per_s": 1.74, "debye_temperature_K": 187, "minimum_lattice_thermal_conductivity_W_per_m_K": 0.43}, "structure": {"cell": {"a": 8.089, "b": 8.503, "c": 5.982, "beta": 123.83}, "sites": [["Rb", "4e", 0, 0.1345, 0.25], ["Bi", "4e", 0, 0.5971, 0.25], ["O", "8f", 0.1818, 0.4403, 0.2149]], "relaxed_in": "r²SCAN", "starting_structure": "a calculated one from the Materials Project"}, "ground_state": {"method": "r²SCAN", "program": "dft", "energy_above_hull_meV_per_atom": 0, "magnetic_order": "none"}, "notes_on_the_results": {"notes": ["The crystal is so anisotropic that its polycrystal's moduli are only a rough guide.", "The remaining notes are on the crystal's structure and ground state.", "Without spin–orbit coupling, a wide gap in r²SCAN of an oxide of Bi is typically within about 10% of the measured edge of absorption."]}, "run_times": {"this_property": ["r²SCAN relaxation in a fixed cell for the elastic constants, 9 runs (8 atoms, 5×5×5 k-mesh): from 7 s (4 steps) to 18 s (5 steps) on 16 vCPUs (AMD EPYC), summing to 1.7 min."]}}